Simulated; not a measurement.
{"material": "amorphous SiO₂/largely crystalline HfO₂ with an oxide layer of 50% Eu and 50% La", "family": "dipole layers between amorphous silica and largely crystalline hafnia", "design": {"dopant": "La", "codopant": "Eu", "share": 50}, "added_cations_1e14_per_cm2": {"Eu": 3.63, "La": 3.63}, "method": "Learned potentials made this structure. NEP89 quenched the two films, and PET-MAD relaxed them, and then, with every mass set to 25 u, melted the middle of the stack at 5000 K, held it at 3200 K for 4.5 ps, cooled it to 1400 K in 9 ps and then to 100 K, and relaxed it. r²SCAN in VASP at 420 eV (PAW, Γ point, dipole correction) then relaxed it for up to 12 steps, towards 0.12 eV/Å. Atoms tagged 0 stayed where the potentials put them, and those tagged 2 moved as one body. A threshold shift is the vacuum step of a blank, which is the same stack with a layer of HfO₂, less this stack's. The learned potential is poor for open 4f shells, so it melted Y in place of Eu, and only the DFT relaxation tells the two apart. There Eu is trivalent, with its 4f electrons held in the core, so their levels are left out of the gap. Our DFT code has no PAW file of Eu, Gd or Yb with 4f in the core, so VASP calculated these cells. The undoped ones are our DFT code's.", "check_against_measurements": "This method missed its check: for six elements, differences between mean shifts were 0.32 V off, where 0.25 was allowed and predicting no change gives 0.44. That supports a large change's direction, and not its size. The other quantities are unchecked. No measured shift was compared for Eu.", "limits": "There is no silicon channel, gate metal or fixed charge, and the layer was put at the interface by hand. The potentials have no explicit long-range electrostatics. PET-MAD's energies favour large dipoles more than r²SCAN's do, so it probably exaggerates differences between layers. The slab's free faces can set its gap. The melt's height is fixed by an assumed volume for each oxide, which the added thickness mostly repeats.", "note": "This is one small glass. Its step scatters from glass to glass by 0.6 to 1.2 V, depending on the layer, so only the mean of many is a prediction. A state's shares are of its weight inside VASP's PAW spheres, and another division would give other shares.", "zero_of_the_shifts": "The blank only adds HfO₂ to HfO₂, which should shift nothing, yet its vacuum step lies 0.26 ± 0.05 V from that of the stack with no layer, for an unknown cause. So the zero of these shifts is unsure by about that much, and those from the blank were mostly more negative than the measured ones.", "threshold_shift_of_all_cells_V": {"mean": -0.536, "standard_error": 0.068, "cells": 127, "mean_from_the_stack_with_no_layer": -0.275}, "r2SCAN": {"vacuum_step_hafnia_less_silica_eV": -0.841, "slab_gap_eV": 4.244, "highest_filled_state_shares": {"O": 0.88, "Si": 0.0, "Hf": 0.08, "La": 0.03, "Eu": 0.0}, "lowest_empty_state_shares": {"O": 0.15, "Si": 0.0, "Hf": 0.83, "La": 0.01, "Eu": 0.01}, "threshold_shift_V": -0.435, "largest_force_left_eV_per_angstrom": 0.568, "dopants": {"Eu": {"effective_coordination_number": 4.92, "oxygen_bond_angstrom": 2.276, "share_of_its_oxygens_on_Si": 0.41, "share_of_its_oxygens_on_Hf": 0.59}, "La": {"effective_coordination_number": 5.03, "oxygen_bond_angstrom": 2.411, "share_of_its_oxygens_on_Si": 0.27, "share_of_its_oxygens_on_Hf": 0.77}}, "Si_O_Si_bridges": 41, "oxygens_on_one_Si": 14, "O_O_bonds": 0}, "structure_from_the_learned_potentials": {"cell_angstrom": [10.5, 10.5, 30.0], "elements": "O O O O O O Si O Si Si Si O O O O O Si Si Si O O O O O O Si Si Si O O O Si O O O O Si O O O O Si O O O O Si Si O O Si Si O O Si O O O O O Si Si Si Si O O O Si O O O Si O O Hf O O Hf Hf Hf O O O Hf O O O O Hf O O O Hf O O Hf O O O O Hf O Hf O O Hf O O O O O O Hf Hf Hf O Hf Hf O O O Hf Hf O Hf O O O Hf O Hf O O O O O O O O Hf Hf O O Hf O O La O La Eu Eu O O O O La O O La Eu O O O Eu", "tags": "01000110010010111010110110011101111010000110111101110000110000011010101022221112112112212212212122211122122221112211111112221112121121212122221111111111111111111111", "positions_angstrom": [[2.609, 7.785, 8.478], [4.674, 3.116, 14.711], [5.663, 5.964, 8.695], [4.306, 8.141, 6.53], [8.296, 1.01, 6.366], [6.093, 7.996, 11.938], [8.476, 3.429, 11.478], [8.242, 5.737, 7.69], [5.286, 4.387, 8.629], [1.346, 6.007, 11.445], [10.488, 8.053, 6.644], [6.395, 3.799, 7.62], [1.943, 4.209, 14.042], [2.153, 3.563, 5.91], [5.242, 3.722, 10.092], [1.357, 9.821, 9.53], [8.517, 1.796, 13.938], [8.825, 5.439, 6.204], [1.279, 8.218, 9.273], [3.838, 4.085, 7.967], [5.108, 1.011, 10.475], [1.071, 7.384, 10.621], [0.274, 1.742, 6.2], [7.326, 2.336, 11.0], [4.96, 2.637, 12.35], [6.728, 1.001, 6.697], [0.624, 3.317, 6.444], [1.277, 8.777, 14.44], [7.681, 7.134, 9.955], [9.987, 0.131, 11.089], [6.477, 1.127, 8.325], [5.893, 0.101, 9.414], [8.976, 1.966, 15.447], [7.06, 9.751, 10.132], [2.831, 6.228, 12.124], [6.797, 8.0, 7.714], [0.526, 3.524, 9.631], [1.538, 8.068, 6.126], [9.853, 0.628, 8.394], [2.889, 5.972, 6.455], [6.051, 10.086, 6.273], [9.524, 9.81, 12.409], [1.023, 1.982, 9.927], [4.785, 4.361, 5.55], [0.324, 4.536, 16.482], [1.396, 4.675, 10.425], [1.201, 3.419, 17.308], [0.294, 0.532, 9.732], [9.567, 6.902, 5.906], [9.512, 3.602, 10.235], [5.336, 1.932, 13.83], [7.293, 8.377, 10.94], [9.976, 4.324, 5.874], [4.895, 9.647, 8.594], [7.15, 6.618, 8.507], [6.222, 2.207, 5.713], [0.17, 5.831, 12.545], [0.153, 9.142, 13.333], [7.487, 4.775, 5.441], [0.604, 3.731, 7.998], [3.409, 4.463, 6.433], [5.507, 8.925, 7.276], [6.265, 3.812, 5.999], [5.726, 2.431, 10.928], [8.579, 8.548, 11.948], [0.049, 7.833, 8.296], [9.188, 2.799, 12.818], [2.859, 7.511, 6.894], [0.955, 7.243, 15.0], [9.984, 9.557, 6.295], [4.697, 0.504, 14.032], [9.77, 0.587, 6.787], [8.856, 3.586, 22.545], [1.863, 8.837, 22.552], [7.106, 10.25, 23.03], [3.606, 1.191, 24.559], [6.683, 2.389, 19.892], [0.477, 5.32, 14.512], [2.186, 3.094, 20.486], [5.358, 2.338, 24.133], [8.731, 4.042, 18.727], [4.001, 2.326, 20.946], [3.612, 8.882, 24.51], [8.8, 9.33, 20.249], [4.696, 8.284, 15.486], [1.859, 6.115, 22.742], [7.109, 6.441, 24.555], [9.263, 6.426, 17.938], [7.108, 5.0, 23.029], [1.859, 3.587, 22.548], [6.769, 3.668, 16.822], [5.361, 3.584, 22.546], [3.607, 10.25, 23.034], [3.488, 4.879, 20.85], [8.858, 8.835, 22.549], [5.355, 7.22, 17.063], [0.109, 6.441, 24.557], [5.356, 0.863, 22.745], [7.108, 1.192, 24.555], [1.703, 4.195, 18.733], [9.037, 6.069, 19.903], [8.934, 5.205, 14.863], [8.857, 2.338, 24.13], [3.609, 3.633, 24.504], [10.336, 7.658, 20.128], [1.86, 7.586, 24.135], [1.858, 0.865, 22.744], [0.107, 1.193, 24.557], [3.61, 6.439, 24.555], [0.198, 10.068, 20.91], [9.446, 9.684, 18.324], [4.94, 1.304, 17.014], [0.108, 10.252, 23.033], [3.608, 5.0, 23.029], [3.362, 5.538, 18.836], [7.296, 4.826, 20.898], [4.625, 3.291, 16.742], [8.344, 5.018, 16.792], [2.602, 2.991, 16.626], [7.043, 6.503, 16.379], [8.885, 1.183, 19.598], [5.359, 7.587, 24.131], [1.858, 2.338, 24.133], [0.107, 8.883, 24.508], [1.767, 8.636, 20.422], [3.603, 9.54, 20.804], [2.343, 1.516, 19.242], [8.858, 0.862, 22.742], [0.437, 0.812, 19.118], [5.356, 8.835, 22.546], [5.489, 3.824, 20.45], [6.985, 9.993, 20.857], [5.359, 6.112, 22.74], [10.264, 4.845, 20.915], [7.106, 8.884, 24.505], [0.304, 2.319, 20.602], [7.108, 3.634, 24.507], [5.211, 6.29, 19.196], [0.105, 3.634, 24.504], [0.108, 5.002, 23.03], [8.859, 7.587, 24.134], [8.859, 6.114, 22.743], [1.601, 9.639, 18.721], [8.85, 3.037, 20.473], [5.235, 5.921, 13.684], [6.915, 2.03, 13.921], [7.963, 1.689, 17.464], [7.692, 4.765, 11.855], [0.41, 8.044, 17.486], [5.616, 8.138, 20.373], [4.303, 7.784, 13.174], [2.312, 7.176, 19.119], [4.439, 3.628, 18.724], [5.285, 8.862, 18.281], [1.404, 9.622, 15.827], [4.595, 0.761, 19.417], [4.044, 5.626, 16.915], [2.696, 9.047, 13.752], [7.483, 6.28, 13.399], [3.698, 10.192, 15.724], [0.191, 2.167, 17.63], [8.696, 0.279, 13.376], [7.722, 7.592, 20.11], [3.779, 4.456, 13.11]]}, "structure_after_r2SCAN": {"cell_angstrom": [10.5, 10.5, 30.0], "elements": "O O O O O O Si O Si Si Si O O O O O Si Si Si O O O O O O Si Si Si O O O Si O O O O Si O O O O Si O O O O Si Si O O Si Si O O Si O O O O O Si Si Si Si O O O Si O O O Si O O Hf O O Hf Hf Hf O O O Hf O O O O Hf O O O Hf O O Hf O O O O Hf O Hf O O Hf O O O O O O Hf Hf Hf O Hf Hf O O O Hf Hf O Hf O O O Hf O Hf O O O O O O O O Hf Hf O O Hf O O La O La Eu Eu O O O O La O O La Eu O O O Eu", "tags": "01000110010010111010110110011101111010000110111101110000110000011010101022221112112112212212212122211122122221112211111112221112121121212122221111111111111111111111", "positions_angstrom": [[2.609, 7.785, 8.478], [4.659, 3.082, 14.696], [5.663, 5.964, 8.695], [4.306, 8.141, 6.53], [8.296, 1.01, 6.366], [6.202, 7.949, 11.959], [8.494, 3.398, 11.492], [8.242, 5.737, 7.69], [5.286, 4.387, 8.629], [1.32, 6.028, 11.419], [10.488, 8.053, 6.644], [6.395, 3.799, 7.62], [1.918, 4.198, 14.031], [2.153, 3.563, 5.91], [5.261, 3.706, 10.094], [1.357, 9.836, 9.516], [8.563, 1.784, 13.95], [8.825, 5.439, 6.204], [1.277, 8.235, 9.269], [3.838, 4.085, 7.967], [5.097, 1.012, 10.436], [1.044, 7.413, 10.612], [0.274, 1.742, 6.2], [7.354, 2.296, 10.992], [5.025, 2.539, 12.362], [6.728, 1.001, 6.697], [0.624, 3.317, 6.444], [1.32, 8.871, 14.442], [7.723, 7.125, 9.932], [9.997, 0.199, 11.092], [6.477, 1.127, 8.325], [5.908, 0.088, 9.415], [9.051, 1.89, 15.457], [7.057, 9.727, 10.143], [2.817, 6.248, 12.052], [6.797, 8.0, 7.714], [0.518, 3.534, 9.629], [1.538, 8.068, 6.126], [9.853, 0.628, 8.394], [2.889, 5.972, 6.455], [6.051, 10.086, 6.273], [9.542, 9.855, 12.404], [1.046, 1.999, 9.91], [4.785, 4.361, 5.55], [0.427, 4.654, 16.476], [1.383, 4.694, 10.404], [1.298, 3.506, 17.276], [0.302, 0.556, 9.731], [9.567, 6.902, 5.906], [9.509, 3.595, 10.229], [5.421, 1.918, 13.871], [7.373, 8.354, 10.943], [9.976, 4.324, 5.874], [4.895, 9.647, 8.594], [7.15, 6.618, 8.507], [6.222, 2.207, 5.713], [0.172, 5.846, 12.534], [0.205, 9.279, 13.342], [7.487, 4.775, 5.441], [0.604, 3.731, 7.998], [3.409, 4.463, 6.433], [5.507, 8.925, 7.276], [6.265, 3.812, 5.999], [5.758, 2.404, 10.924], [8.684, 8.56, 11.893], [0.049, 7.833, 8.296], [9.25, 2.74, 12.794], [2.859, 7.511, 6.894], [0.978, 7.318, 14.949], [9.984, 9.557, 6.295], [4.905, 0.449, 14.132], [9.77, 0.587, 6.787], [8.94, 3.629, 22.477], [1.947, 8.88, 22.484], [7.19, 10.294, 22.962], [3.69, 1.234, 24.491], [6.733, 2.439, 19.836], [0.518, 5.383, 14.491], [2.244, 3.16, 20.438], [5.442, 2.381, 24.065], [8.812, 4.12, 18.69], [4.056, 2.424, 20.915], [3.695, 8.926, 24.442], [8.888, 9.365, 20.209], [4.775, 8.173, 15.375], [1.943, 6.158, 22.674], [7.193, 6.485, 24.486], [9.274, 6.508, 17.883], [7.192, 5.044, 22.96], [1.942, 3.631, 22.479], [6.845, 3.746, 16.788], [5.445, 3.627, 22.478], [3.691, 10.293, 22.965], [3.591, 4.963, 20.791], [8.942, 8.878, 22.48], [5.445, 7.182, 16.978], [0.193, 6.485, 24.488], [5.44, 0.907, 22.676], [7.192, 1.236, 24.486], [1.79, 4.282, 18.706], [9.11, 6.127, 19.85], [9.015, 5.164, 14.83], [8.941, 2.382, 24.062], [3.693, 3.676, 24.436], [10.427, 7.703, 20.054], [1.944, 7.63, 24.066], [1.942, 0.908, 22.676], [0.191, 1.236, 24.489], [3.694, 6.483, 24.487], [0.273, 10.12, 20.85], [9.504, 9.734, 18.295], [5.159, 1.411, 17.046], [0.192, 10.295, 22.964], [3.692, 5.044, 22.96], [3.451, 5.59, 18.802], [7.379, 4.88, 20.843], [4.718, 3.375, 16.722], [8.451, 5.04, 16.765], [2.704, 3.062, 16.619], [7.126, 6.492, 16.236], [8.957, 1.273, 19.515], [5.443, 7.63, 24.062], [1.942, 2.381, 24.064], [0.191, 8.926, 24.44], [1.847, 8.71, 20.363], [3.67, 9.62, 20.761], [2.399, 1.593, 19.209], [8.942, 0.905, 22.674], [0.497, 0.887, 19.056], [5.44, 8.879, 22.477], [5.575, 3.884, 20.4], [7.078, 10.046, 20.787], [5.443, 6.156, 22.672], [10.339, 4.899, 20.858], [7.189, 8.927, 24.436], [0.37, 2.373, 20.55], [7.192, 3.678, 24.438], [5.328, 6.325, 19.067], [0.189, 3.678, 24.435], [0.192, 5.046, 22.961], [8.943, 7.63, 24.065], [8.943, 6.157, 22.674], [1.675, 9.71, 18.68], [8.941, 3.104, 20.415], [5.189, 5.842, 13.622], [6.987, 2.176, 13.979], [7.898, 1.688, 17.444], [7.694, 4.715, 11.889], [0.468, 8.095, 17.468], [5.656, 8.209, 20.275], [4.305, 7.783, 13.092], [2.443, 7.247, 19.099], [4.508, 3.69, 18.688], [5.249, 8.906, 18.06], [1.459, 9.669, 15.854], [4.639, 0.876, 19.402], [4.121, 5.624, 16.86], [2.752, 9.121, 13.782], [7.426, 6.211, 13.478], [3.858, 10.123, 15.859], [0.294, 2.261, 17.599], [8.614, 0.266, 13.347], [7.809, 7.645, 20.045], [3.728, 4.371, 12.978]]}, "run_times": ["melt and quench of 2 cells with the learned potential PET-MAD, 64 runs (164 atoms): 2,066 to 4,894 s each on 4 vCPUs (AMD EPYC, Intel Xeon).", "r²SCAN relaxation in VASP, 127 runs (164 atoms): 2,316 to 6,812 s each on 16 vCPUs (AMD EPYC, Intel Xeon).", "HSE06 single point in VASP, 4 runs (164 atoms): 1,960 to 2,099 s each on 16 vCPUs (AMD EPYC)."]}